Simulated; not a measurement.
{"formula": "BaCu2MnBr8", "space_group": "C2/m", "property": "relaxed structure and formation energy", "method": {"name": "r²SCAN+U+rVV10 (U = 3 eV on Cu and 1.7 eV on Mn)", "program": "dft", "known_error": "On oxides, oxysalts and halides of mono- and divalent Cu in our tests, each left out of the fit of its elements' energies, it missed measured formation enthalpies by 0.02 eV per atom on average. Its competing phases and elements may have used any of our builds. Put on one zero, their energies agreed within 0.13 meV per atom in nine of ten, but about one magnetic run in fifty ended in another state."}, "notes": ["A learned potential took the relaxation's first steps, and DFT finished it. No distortion of lower symmetry was looked for, except any that an order of spins or orbitals brings, so the crystal may be unstable against one.", "The hull is built from a list of measured and predicted phases of these elements, in the same method. Most of those were relaxed by a learned potential and then loosely by DFT, which in a few left the potential's cell as it was.", "The energies of the metals with a U, and of O₂, F₂ and Cl₂, each have a shift that is fitted to measured formation enthalpies.", "A label such as Br1 counts that element's sites, in the structure's order.", "The formation energy is relative to bcc Ba, Cu's fitted energy, Mn's fitted energy and solid Br₂.", "Our list of phases has no other structure of this formula, so none was compared.", "In our tests on five chlorides and bromides, the gap in r²SCAN with a U was up to 1.5 eV too narrow.", "r²SCAN+U+rVV10 can choose the wrong magnetic order, or give one to a crystal that really has none.", "Where Cu is beyond divalent, the gap and the moments can be false: r²SCAN with a U gave both to LaCuO₃, whose films are paramagnetic metals (Wang et al., arXiv:2504.07369, 2025)."], "caution": "Some of these results are doubtful; see the notes after them.", "structure": {"cell": {"a": 9.962, "b": 7.631, "c": 9.419, "beta": 91.56}, "sites": [["Ba", "2a", 0, 0, 0], ["Cu", "4i", 0.3574, 0, 0.7269], ["Mn", "2c", 0, 0, 0.5], ["Br", "4i", 0.2586, 0, 0.4999], ["Br", "4i", 0.3211, 0, 0.9716], ["Br", "8j", -0.0004, 0.2367, 0.7108]], "relaxed_in": "r²SCAN+U+rVV10 (U = 3 eV on Cu and 1.7 eV on Mn)", "before_relaxation": {"source": "a calculated one from the Alexandria database", "space_group": "C2/m", "cell": {"a": 10.551, "b": 7.494, "c": 9.364, "beta": 91.32}, "sites": [["Ba", "2a", 0, 0, 0], ["Cu", "4i", 0.3541, 0, 0.7185], ["Mn", "2c", 0, 0, 0.5], ["Br", "4i", 0.2346, 0, 0.5001], ["Br", "4i", 0.3108, 0, 0.9658], ["Br", "8j", 0.0013, 0.2392, 0.6971]]}}, "values": {"formation_energy_eV_per_atom": -1.076, "energy_above_hull_meV_per_atom": 104, "band_gap_eV": 0.13, "gap_is_direct": false, "least_direct_gap_eV": 0.15, "density_g_per_cm3": 4.45, "volume_Å3_per_atom": 29.82, "magnetic_order": "ferrimagnetic", "kind_of_order_is_decided_in_this_method": false, "net_moment_μB_per_formula_unit": 3.0, "dimensions_of_bonding": 3, "is_polar": false, "nearest_neighbours_Å": {"Cu–Br": 2.33, "Mn–Br": 2.58, "Ba–Br": 3.22}, "neighbours": {"Ba": "6 Br (2 at 3.22 and 4 at 3.27 Å) [BaBr₆ octahedron, angles 67 to 113°; 4 more Br at 4.22 Å]", "Cu": "4 Br (1 at 2.33, 1 at 2.34 and 2 at 2.47 Å) [CuBr₄, with angles of 99, 100, 109 and 146°]", "Mn": "6 Br (2 at 2.58 and 4 at 2.68 Å) [MnBr₆ octahedron, angles 85 to 95°]", "Br1": "1 Cu at 2.33 Å and 1 Mn at 2.58 Å (Cu–Br–Mn 113°)", "Br2": "1 Cu at 2.34 Å and 1 Ba at 3.22 Å", "Br3": "1 Cu at 2.47 Å, 1 Mn at 2.68 Å (Cu–Br–Mn 127°) and 1 Ba at 3.27 Å"}, "lowest_mixture_of_other_formulas": [{"formula": "CuBr2", "space_group": "C2/m", "share_of_atoms": 0.5, "formation_energy_eV_per_atom": -0.451, "structure_is_from": "the Materials Project"}, {"formula": "MnBr2", "space_group": "P-3m1", "share_of_atoms": 0.25, "formation_energy_eV_per_atom": -1.259, "structure_is_from": "the Materials Project"}, {"formula": "BaBr2", "space_group": "Pnma", "share_of_atoms": 0.25, "formation_energy_eV_per_atom": -2.556, "structure_is_from": "the Materials Project"}], "energy_above_that_mixture_meV_per_atom": 104}, "notes_on_the_results": {"notes": ["Through its 6 Br, Ba shares edges with 2 Mn, and corners with 6 Cu. Through its 4 Br, Cu shares corners with 3 Ba and 3 Mn. Through its 6 Br, Mn shares edges with 2 Ba, and corners with 6 Cu.", "The magnetic order is undecided, since the lowest states are too close to rank with confidence.", "Occupations of the d shells' natural orbitals, out of 1 for each spin, with U = 3 eV on Cu and 1.7 eV on Mn: Cu, majority 1.00 × 4, 0.99 and minority 1.00 × 4, 0.58; Mn, majority 1.00 × 3, 0.99, 0.94 and minority 0.13, 0.10, 0.03 × 2, 0.02.", "The electrons with a U may settle in several states, and this is the lowest that a search found in this cell.", "The band gap is indirect, from a point near k = (0.33, 0, −0.4) to the zone-boundary point k = (0, 0, 0.5). At their nearest, the two edges' k-points lie 0.22 Å⁻¹ apart. Both edges of the gap belong to the majority spin. The least direct gap within one spin lies at the zone-boundary point k = (0, 0, 0.5). Here k is in the reciprocal axes of the conventional cell."]}, "run_times": {"relaxation_and_ground_state": ["The learned potential PET-OMat, first guess at the structure, which DFT may not use (12 atoms): 9 s on 4 vCPUs (AMD EPYC).", "r²SCAN+U+rVV10 single point, 6 runs (12 atoms, spin-polarised): from 12 s (18 k-points, light settings) to 29 s (30 k-points) on 4 vCPUs (Intel Xeon), summing to 1.8 min.", "r²SCAN+U+rVV10 single point, 10 runs (spin-polarised): from 11 s (12 atoms, 48 k-points, light settings) to 27 s (48 atoms, 12 k-points, light settings) on 16 vCPUs (Intel Xeon), summing to 3.0 min.", "r²SCAN+U+rVV10 search for the lowest filling of the orbitals, 2 runs (12 atoms, 8 k-points, spin-polarised, light settings): 31 to 32 s each on 4 vCPUs (Intel Xeon).", "r²SCAN+U+rVV10 relaxation (12 atoms, 100 k-points, spin-polarised, 9 steps): 48 s on 16 vCPUs (Intel Xeon).", "r²SCAN+U+rVV10 single point with band energies, 4 runs (12 atoms, 100 k-points, spin-polarised): from 16 s (bands at 10 k-points) to 26 s (bands at 133 k-points) on 16 vCPUs (Intel Xeon), summing to 85 s.", "Together these used 96 vCPU-minutes."]}}